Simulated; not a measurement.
{"formula": "CoPdZn2", "space_group": "P4/mmm", "property": "magnetic ordering temperature, exchange couplings and magnons", "method": {"name": "r²SCAN linear response, with a classical Monte Carlo", "program": "The DFT code and UppASD 6.0.2"}, "notes": ["The spins are turned slightly, with all the electrons free to relax, and the energy is mapped on E = −Σ J e·e over pairs of unit vectors, so a positive J favours parallel spins.", "The Curie–Weiss temperature is much rougher than an ordering temperature, and can have the wrong sign where couplings compete.", "A coupling's neighbours are the number of such pairs that an atom of its first site has, on average.", "The remaining notes are on the crystal's structure and ground state.", "r²SCAN puts the magnetic metals Cr, Fe and Co too low in energy beside many of their compounds, so one that has been made can seem unstable, most of all where that element is among its competing phases.", "r²SCAN can give a metal moments that are too large, or that the real one lacks, and can choose the wrong order."], "structure": {"cell": {"a": 2.842, "c": 6.482}, "sites": [["Co", "1a", 0, 0, 0], ["Pd", "1b", 0, 0, 0.5], ["Zn", "2h", 0.5, 0.5, 0.2397]], "relaxed_in": "r²SCAN", "starting_structure": "a calculated one from the Alexandria database"}, "values": {"curie_temperature_K": 418, "mean_field_temperature_K": 530, "curie_weiss_temperature_K": 530, "model_keeps_the_order": true, "magnon_bandwidth_meV": 270, "spin_wave_stiffness_meV_Å2": 547, "exchange_stiffness_pJ_per_m": 6.4, "mean_spins_with_what_they_induce_μB": {"Co": 1.53}, "chief_couplings": [{"pair": "Co–Co", "distance_Å": 2.84, "neighbours": 4, "J_meV": 15.1}, {"pair": "Co–Co", "distance_Å": 4.02, "neighbours": 4, "J_meV": 10.5}, {"pair": "Co–Co", "distance_Å": 5.68, "neighbours": 4, "J_meV": 1.1}, {"pair": "Co–Co", "distance_Å": 6.36, "neighbours": 8, "J_meV": 0.6}, {"pair": "Co–Co", "distance_Å": 6.48, "neighbours": 2, "J_meV": 13.1}, {"pair": "Co–Co", "distance_Å": 7.63, "neighbours": 8, "J_meV": 0.9}, {"pair": "Co–Co", "distance_Å": 8.04, "neighbours": 4, "J_meV": -0.9}]}, "ground_state": {"method": "r²SCAN", "program": "dft", "energy_above_hull_meV_per_atom": 78, "magnetic_order": "ferromagnetic"}, "notes_on_the_results": {"notes": ["In this calculation it is a metal.", "All of one atom's couplings add up to: Co +137 meV. The model fades them out between 12 and 24 Å, and each sum is of the faded ones, though the chief couplings are given whole.", "In the model this order is stable against every small turn, so no spiral, canting or other order lies lower.", "The magnons are from linear spin-wave theory without anisotropy. Their stiffness is the geometric mean of three principal values that run from 420 to 950 meV Å². The higher magnons would be broadened by the electrons' spin flips.", "The response is on a k-mesh of 1,728 points, with a smearing of 0.1 eV.", "A metal's distant couplings converge slowly. In our test on 142 metals of up to 16 atoms, by the force theorem, a k-mesh 1.5 times as fine, with the couplings faded out by 36 Å, changed the mean-field temperature by a median 1%. It changed those stiffnesses and magnon speeds that we would give as values by a median 3%, and one in ten by over 14%, and it reversed the order's stability against small turns in 9 of the metals."]}, "run_times": {"this_property": ["r²SCAN single point (4 atoms, 294 k-points, spin-polarised, light settings): 6 s on 4 vCPUs (AMD EPYC).", "r²SCAN single point with exchange couplings (4 atoms, 1,728 k-points, spin-polarised): 3.6 min on 4 vCPUs (Intel Xeon).", "UppASD, classical Heisenberg Monte Carlo temperature scan with the model's ground state and spin waves (1 spin and 553 couplings per cell, supercells of some thousands of spins): 4.7 min on 4 vCPUs (AMD EPYC).", "Together these used 34 vCPU-minutes."]}}